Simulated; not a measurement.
{"formula": "La3CuGeSe7", "space_group": "P6_3", "property": "the gap and the moments in HISS, a hybrid with two range separations", "method": {"name": "a middle-range hybrid, starting from the crystal as relaxed in r²SCAN+rVV10", "program": "dft", "run_in": "HISS", "in_general": "HISS has exact exchange only at middle range (Lucero et al., 2012). Spin–orbit coupling and zero-point motion are left out. Allowing for those, in our tests it usually beat HSE06 in main-group semiconductors above 1.5 eV (tetrahedral ones mostly within 0.3), copper and silver halides, and wide-gap ionic crystals, though there it stays too narrow. Narrower gaps were too wide, and transition-metal oxides' by up to 3 eV. The DFT code gives the levels and the moments, and our own scripts find the band edges among them.", "caveats": ["The authors of HISS fitted its three parameters partly to the band gaps of a small set of solids, and this crystal may have been among them."]}, "notes": ["The DFT code calculated the crystal as relaxed in r²SCAN+rVV10, with no atom moved, in HISS, which has exact exchange only at middle range, on PBE: at most 36%, where two electrons are 0.8 Å apart, and none where they meet or are far apart."], "values": {"band_gap_by_HISS_in_eV": 2.49, "excess_of_the_least_direct_gap_over_the_band_gap_by_HISS_in_eV": 0.07}, "structure": {"cell": {"a": 10.718, "c": 6.154}, "sites": [["La", "6c", 0.1306, 0.3562, 0], ["Cu", "2a", 0, 0, 0.0274], ["Ge", "2b", "1/3", "2/3", 0.4147], ["Se", "2b", "1/3", "2/3", 0.7924], ["Se", "6c", 0.0926, 0.2524, 0.5165], ["Se", "6c", 0.1006, 0.5797, 0.2644]], "relaxed_in": "r²SCAN+rVV10", "starting_structure": "a measured one from the Crystallography Open Database"}, "notes_on_the_results": {"notes": ["Band gap (HISS): 2.49 eV, indirect, from a point near k = (0, 0, 0.14) to a point near k = (0, 0, 0.35). At their nearest, the two edges' k-points lie 0.21 Å⁻¹ apart. The least direct gap is 2.56 eV, at a point near k = (0, 0, 0.32). r²SCAN+rVV10's own gap is 1.53 eV, and its least direct gap is 1.57 eV. Here k is in the reciprocal axes of the conventional cell."]}, "run_times": {"this_calculation": ["HISS single point with band energies (24 atoms, 36 k-points, bands at 6 k-points): 8.6 min on 32 vCPUs (AMD EPYC)."]}}